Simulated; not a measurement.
{"formula": "C7H3Cl2N", "space_group": "C2/m", "property": "electric field gradients and quadrupole couplings", "method": {"name": "r²SCAN+rVV10", "program": "dft", "known_error": "In our tests on 74 crystals, 83 quadrupole couplings of various elements lay typically 10% from the measured ones, and within 25% four times in five, though small ones can be far off."}, "notes": ["The gradients are for atoms at rest. Vzz is the tensor's principal value of largest size. A coupling is the size of eQVzz/h, for the isotope's tabulated quadrupole moment Q (Stone, IAEA, INDC(NDS)-0833, 2021). A site's number counts its element's sites in the structure's order.", "Our tests had no ²H, and no ¹⁴N in a molecule. Where water or a CH₃, NH₃ or NH₄ group turns, a measured coupling is an average, and can be far smaller.", "The remaining notes are on the crystal's structure and ground state.", "In a crystal of molecules, the gap in r²SCAN+rVV10 was typically 35 to 45% narrower than by G₀W₀ in our tests."], "caution": "Some of these results are doubtful; see the notes after them.", "values": {"sites": {"C1": {"Vzz_1e21_V_per_m2": 3.72, "asymmetry": 0.11}, "C2": {"Vzz_1e21_V_per_m2": -1.08, "asymmetry": 0.83}, "C3": {"Vzz_1e21_V_per_m2": -3.39, "asymmetry": 0.06}, "C4": {"Vzz_1e21_V_per_m2": -3.4, "asymmetry": 0.04}, "C5": {"Vzz_1e21_V_per_m2": -1.09, "asymmetry": 0.76}, "C6": {"Vzz_1e21_V_per_m2": 3.62, "asymmetry": 0.08}, "C7": {"Vzz_1e21_V_per_m2": 2.66, "asymmetry": 0.37}, "C8": {"Vzz_1e21_V_per_m2": -3.23, "asymmetry": 0.58}, "C9": {"Vzz_1e21_V_per_m2": 2.7, "asymmetry": 0.36}, "C10": {"Vzz_1e21_V_per_m2": -3.23, "asymmetry": 0.58}, "H1": {"Vzz_1e21_V_per_m2": 2.87, "asymmetry": 0.04, "isotope": "2H", "quadrupole_coupling_size_MHz": 0.198, "highest_NQR_line_MHz": 0.151}, "H2": {"Vzz_1e21_V_per_m2": 2.85, "asymmetry": 0.03, "isotope": "2H", "quadrupole_coupling_size_MHz": 0.197, "highest_NQR_line_MHz": 0.149}, "H3": {"Vzz_1e21_V_per_m2": 2.87, "asymmetry": 0.06, "isotope": "2H", "quadrupole_coupling_size_MHz": 0.198, "highest_NQR_line_MHz": 0.152}, "H4": {"Vzz_1e21_V_per_m2": 2.86, "asymmetry": 0.06, "isotope": "2H", "quadrupole_coupling_size_MHz": 0.198, "highest_NQR_line_MHz": 0.151}, "N1": {"Vzz_1e21_V_per_m2": -8.22, "asymmetry": 0.12, "isotope": "14N", "quadrupole_coupling_size_MHz": 4.06, "highest_NQR_line_MHz": 3.16}, "N2": {"Vzz_1e21_V_per_m2": -8.26, "asymmetry": 0.13, "isotope": "14N", "quadrupole_coupling_size_MHz": 4.08, "highest_NQR_line_MHz": 3.2}, "Cl1": {"Vzz_1e21_V_per_m2": 35.9, "asymmetry": 0.12, "Vzz_axis": "towards a neighbouring C", "isotope": "35Cl", "quadrupole_coupling_size_MHz": 70.9, "highest_NQR_line_MHz": 35.5}, "Cl2": {"Vzz_1e21_V_per_m2": 35.9, "asymmetry": 0.13, "Vzz_axis": "towards a neighbouring C", "isotope": "35Cl", "quadrupole_coupling_size_MHz": 71.0, "highest_NQR_line_MHz": 35.6}}}, "structure": {"cell": {"a": 17.845, "b": 20.435, "c": 3.731, "beta": 101.47}, "sites": [["C", "4g", 0, 0.1117, 0], ["C", "4g", 0, 0.2481, 0], ["C", "4g", 0, 0.3174, 0], ["C", "4i", 0.1771, 0, 0.5784], ["C", "4i", 0.2502, 0, 0.4851], ["C", "4i", 0.3936, 0, 0.2943], ["C", "8j", 0.0628, 0.145, 0.9236], ["C", "8j", 0.0626, 0.2127, 0.9242], ["C", "8j", 0.1412, 0.4407, 0.6564], ["C", "8j", 0.2123, 0.441, 0.561], ["H", "4g", 0, 0.0587, 0], ["H", "4i", 0.4488, 0, 0.2151], ["H", "8j", 0.1111, 0.1187, 0.8609], ["H", "8j", 0.1133, 0.3949, 0.6914], ["N", "4g", 0, 0.3741, 0], ["N", "4i", 0.1174, 0, 0.6559], ["Cl", "8j", 0.1399, 0.2553, 0.8301], ["Cl", "8j", 0.2443, 0.1318, 0.5113]], "relaxed_in": "r²SCAN+rVV10", "starting_structure": "a measured one from the Crystallography Open Database"}, "ground_state": {"method": "r²SCAN+rVV10", "program": "dft", "energy_above_hull_meV_per_atom": 321, "magnetic_order": "none"}, "notes_on_the_results": {"notes": ["By Löwdin's projections, Cl1's p orbital along the axis of Vzz holds 1.26 electrons, and the two across it 1.93 each on average; Cl2's p orbital along the axis of Vzz holds 1.26 electrons, and the two across it 1.93 each on average. These counts move charge from anions to cations, so they compare only between sites with like neighbours, and to about 0.03 electron. In our tests such counts followed large changes of a gradient, but not always those of about 10%.", "Where the asymmetry is near 1, Vzz's sign and axis say little.", "The remaining notes are on the crystal's structure and ground state.", "Its volume ends 5% smaller than in the measured structure from which it began. The calculation leaves out thermal and zero-point expansion."]}, "run_times": {"this_property": ["r²SCAN+rVV10 single point with electric field gradients (52 atoms, 64 k-points): 27 s on 16 vCPUs (Intel Xeon).", "r²SCAN+rVV10 single point (52 atoms, 64 k-points): 44 s on 16 vCPUs (Intel Xeon).", "Together these used 19 vCPU-minutes."]}}